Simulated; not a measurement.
{"formula": "K2TlUS4", "space_group": "P2/m", "property": "band gap", "method": {"name": "HSE06, without phonons or spin–orbit coupling", "program": "dft", "known_error": "We have no test on such magnets, and in our tests on four magnetic dioxides of actinides HSE06 missed the measured gap by 0.3 eV on average."}, "notes": ["Whether the gap is direct is judged in the zone of the magnetic cell, which is twice as large as the crystal's primitive cell and folds its bands.", "Spin–orbit coupling, which is left out, splits a partly filled f shell, and may change this gap markedly.", "The remaining notes are on the crystal's structure and ground state.", "A partly filled 5f shell has several states in r²SCAN, and a calculation can end in one that is up to 0.1 eV per atom above the lowest, with another gap and another ranking of the magnetic orders.", "The ground state's moments on uranium are the spins alone, without the orbital moments that spin–orbit coupling brings. The real moments on uranium, and their order, may be quite different, or they may vanish.", "r²SCAN puts the filled 5f levels of uranium too high and the empty ones too low, so the real gap may be much wider than r²SCAN's.", "r²SCAN+rVV10 can choose the wrong magnetic order, or give one to a crystal that really has none."], "values": {"band_gap_eV": 1.59, "gap_type": "indirect", "least_direct_gap_eV": 1.66, "band_gap_with_spin_orbit_eV": null}, "structure": {"cell": {"a": 7.44, "b": 4.142, "c": 7.662, "beta": 108.72}, "sites": [["K", "1a", 0, 0, 0], ["K", "1f", 0, 0.5, 0.5], ["Tl", "1e", 0.5, 0.5, 0], ["U", "1g", 0.5, 0, 0.5], ["S", "2m", 0.2952, 0, 0.7065], ["S", "2n", 0.2971, 0.5, 0.2973]], "relaxed_in": "r²SCAN+rVV10", "starting_structure": "a calculated one from the Alexandria database"}, "ground_state": {"method": "r²SCAN+rVV10", "program": "dft", "energy_above_hull_meV_per_atom": 26, "band_gap_eV": 0.78, "band_gap_with_spin_orbit_eV": 0.54, "magnetic_order": "antiferromagnetic"}, "notes_on_the_results": {"notes": ["HSE06 with spin–orbit coupling isn't set up here for magnets. The change that the coupling makes in r²SCAN+rVV10 would leave a gap of 1.36 eV, but what it does to this partly filled shell there needn't hold in HSE06."]}, "run_times": {"this_property": ["HSE06 single point with band energies (16 atoms, 24 k-points, bands at 5 k-points, spin-polarised): 11 min on 16 vCPUs (Intel Xeon).", "HSE06 single point with band energies (16 atoms, 24 k-points, bands at 5 k-points, spin-polarised): 4.3 min on 32 vCPUs (Intel Xeon).", "PBEsol+U single point, 2 runs (16 atoms, 6 k-points, spin-polarised): 16 to 27 s each on 4 vCPUs (Intel Xeon).", "PBEsol+U search for the lowest filling of the orbitals (16 atoms, 6 k-points, spin-polarised, light settings): 32 s on 4 vCPUs (Intel Xeon).", "Together these used 5.3 vCPU-hours."]}}